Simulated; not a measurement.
{"formula": "CsB5O8", "space_group": "Pnma", "property": "Bader charges", "method": {"name": "r²SCAN, with Bader's analysis of the density", "program": "our DFT code", "known_error": "In our tests on over 100 crystals, our DFT code's and VASP's mean charges of an element differed by 0.01 e in the median, and by about 0.3 e at most, in perchlorates, where our DFT code's match a calculation with all the electrons."}, "notes": ["A Bader charge is not an oxidation state: in a salt it's usually smaller, and in an alloy it also counts how the atoms share the space.", "Our own script averages the atoms' charges, and gives any maximum of the density on a bond between two like atoms of a non-metal or metalloid to those atoms.", "The remaining notes are on the crystal's structure and ground state.", "A real form can lie above another if it is made at high pressure or temperature. DFT can also misrank two forms, as r²SCAN puts rutile above anatase, and hcp Co above bcc.", "The gap in r²SCAN is typically 20 to 30% too narrow, by our tests."], "structure": {"cell": {"a": 7.957, "b": 9.616, "c": 8.368}, "sites": [["Cs", "4c", 0.0445, 0.25, 0.2113], ["B", "4c", 0.4125, 0.25, 0.8846], ["B", "8d", 0.229, 0.1373, 0.6511], ["B", "8d", 0.2485, 0.529, 0.4157], ["O", "4c", 0.0988, 0.25, 0.6171], ["O", "4c", 0.3488, 0.25, 0.7154], ["O", "8d", 0.1402, 0.6272, 0.4702], ["O", "8d", 0.1824, 0.0364, 0.7657], ["O", "8d", 0.206, 0.5836, 0.0048]], "relaxed_in": "r²SCAN", "starting_structure": "a calculated one from the Materials Project"}, "values": {"mean_charges_e": {"Cs": 0.92, "B": 2.44, "O": -1.64}, "mean_basin_volumes_Å3": {"Cs": 34.5, "B": 1.4, "O": 14.9}}, "ground_state": {"method": "r²SCAN", "program": "our DFT code", "energy_above_hull_meV_per_atom": 6, "magnetic_order": "none"}, "notes_on_the_results": {"notes": ["The remaining notes are on the crystal's structure and ground state.", "The crystal lies 6 meV per atom above another structure of this formula, one from the Materials Project in space group Pbca."]}, "run_times": {"this_property": ["Our DFT code, r²SCAN single point with Bader charges (56 atoms, 72 k-points): 51 s on 16 vCPUs (AMD EPYC)."]}}